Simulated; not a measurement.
{"formula": "Na2NpSnS4", "space_group": "P2/m", "property": "altermagnetism and spin splitting", "method": {"name": "r²SCAN", "program": "dft", "known_error": "Its classing of a given order agreed with a second analysis for all 137 antiferromagnets in our tests, so it is as sure as the calculated order and structure."}, "notes": ["The values leave out spin–orbit coupling.", "The remaining notes are on the crystal's structure and ground state.", "A partly filled 5f shell has several states in r²SCAN, and a calculation can end in one that is up to 0.1 eV per atom above the lowest, with another gap and another ranking of the magnetic orders.", "The moments on neptunium are the spins alone, without the orbital moment, which opposes the spin and is usually as large or larger. The real moments on neptunium, and their order, may be quite different, or they may vanish.", "r²SCAN puts the filled 5f levels of neptunium too high and the empty ones too low, so the real gap may be much wider than r²SCAN's.", "r²SCAN can choose the wrong magnetic order, or give one to a crystal that really has none."], "structure": {"cell": {"a": 6.904, "b": 4.053, "c": 7.175, "beta": 109.34}, "sites": [["Na", "1a", 0, 0, 0], ["Na", "1f", 0, 0.5, 0.5], ["Np", "1e", 0.5, 0.5, 0], ["Sn", "1g", 0.5, 0, 0.5], ["S", "2m", 0.272, 0, 0.7682], ["S", "2n", 0.2717, 0.5, 0.2354]], "relaxed_in": "r²SCAN", "starting_structure": "a calculated one from the Alexandria database"}, "values": {"is_altermagnet": false, "largest_spin_moment_within_a_sphere_μB": 3.0}, "ground_state": {"method": "r²SCAN", "program": "dft", "energy_above_hull_meV_per_atom": 37, "magnetic_order": "antiferromagnetic"}, "notes_on_the_results": {"notes": ["In the calculated order, spins are parallel out to 4.05 Å, and opposed in all of the Np–Np pairs at 6.90 Å and in all at 7.18 Å. The real crystal's pattern can be another.", "It isn't an altermagnet, since a translation takes one spin's atoms to the other's, which makes the two spins' bands the same at every k-point. None of the orders that were searched is one."]}}